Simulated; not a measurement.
{"formula": "B4C", "space_group": "R-3m", "property": "a first look at the mean thermal expansion and, from orthorhombic up, each axis's", "method": {"name": "quasi-harmonic phonons in a learned potential, starting from the crystal as relaxed in r²SCAN", "program": "the learned potential PET-MAD", "settings": {"potential": "PET-MAD"}, "run_in": "PET-MAD", "by_quantity": ["bulk modulus: PET-MAD, Reuss's bound at 300 K, on a structure that the potential relaxed and DFT didn't", "Grüneisen parameter: PET-MAD, quasi-harmonic to first order, on a structure that the potential relaxed and DFT didn't, at 300 K", "heat capacity: PET-MAD, quasi-harmonic to first order, at constant pressure, on a structure that the potential relaxed and DFT didn't, at 300 K", "linear thermal expansion: PET-MAD, quasi-harmonic to first order, on a structure that the potential relaxed and DFT didn't, at 300 K; a mean over directions", "mean linear thermal expansion: PET-MAD, quasi-harmonic to first order, on a structure that the potential relaxed and DFT didn't; a mean over directions"], "in_general": "The potential, not DFT, relaxes the crystal, whose phonons are calculated with it pulled and pushed. Grüneisen's relation gives the expansion, at the volume of 0 K. A potential's phonons can change erratically with strain. Which axis expands most is often wrong. The potential gives the forces and stresses. Our own scripts relax the crystal and take its compliance and force constants by finite differences, phonopy interpolates those, and the scripts sum over the modes.", "caveats": ["This first-order formula was chosen here over the full quasi-harmonic one because it matched measured expansions better, and this crystal may have been among those compared.", "This is the ideal B₁₂(CCC) structure that was first published. Real boron carbide has mostly B₁₁C icosahedra and C–B–C chains, and a model of that is calculated apart."]}, "caution": "Some of these results are doubtful; see the notes after them.", "structure": {"cell": {"a": 5.632, "c": 12.076}, "sites": [["B", "18h", 0.1079, 0.8921, 0.3861], ["B", "18h", 0.166, 0.834, 0.1404], ["C", "3a", 0, 0, 0], ["C", "6c", 0, 0, 0.1098]], "relaxed_in": "r²SCAN", "starting_structure": "a calculated one from the Materials Project"}, "values": {"mean_linear_thermal_expansion_at_300_K_by_a_learned_potential_in_10⁻⁶/K": 2.4, "mean_linear_thermal_expansion_from_300_to_1000_K_by_a_learned_potential_in_10⁻⁶/K": 4.9, "mean_Grüneisen_parameter_at_300_K_by_a_learned_potential": 0.55, "thermal_pressure_coefficient_at_300_K_by_a_learned_potential_in_MPa/K": 1.53, "Reuss_bulk_modulus_at_300_K_by_a_learned_potential_in_GPa": "208.0 (and 209.9 at 0 K without vibrations)", "heat_capacity_at_constant_pressure_at_300_K_by_a_learned_potential_in_J/(K·mol_of_atoms)": 12.6, "thermal_expansion_along_a_at_300_K_by_a_learned_potential_in_10⁻⁶/K": -0.4, "thermal_expansion_along_b_at_300_K_by_a_learned_potential_in_10⁻⁶/K": -0.4, "thermal_expansion_along_c_at_300_K_by_a_learned_potential_in_10⁻⁶/K": 8.1}, "notes_on_the_results": {"notes": ["Thermal expansion, quasi-harmonic to first order, in the learned potential PET-MAD, which learned r²SCAN. The potential itself relaxed the crystal, to 7.36 Å³ per atom, and every value here is for that structure, which DFT didn't relax. The phonons are on a dense mesh, with the crystal pulled and pushed a little. The axes are those of its cell in R-3m, with a = 5.62 and c = 12.10 Å. The values along them are very unsure: the length of our pulls alone can part two equivalent directions by 10 × 10⁻⁶/K, as it did when hcp Zr was treated as orthorhombic. It leaves out electrons, spins, defects, melting and other changes of phase, and any anharmonicity beyond the modes' shift with strain.", "At 300 K the mean linear coefficient is 2.4 × 10⁻⁶/K: −0.4 across c and 8.1 along c. The mean coefficient is 0.0 at 100 K, 0.9 at 200 K, 3.6 at 400 K, 4.5 at 500 K, 5.4 at 700 K, 6.0 at 1000 K and 6.3 at 1300 K, and averages 4.9 from 300 to 1000 K. The modes and the stiffness are kept as at 0 K, so a real crystal's coefficient usually rises further when hot.", "At 300 K the coefficient is the mean Grüneisen parameter, 0.55, times the heat capacity, 2.80 J/(K cm³), over three times the bulk modulus, 208.2 GPa by Reuss's bound, all at the volume that zero-point motion gives at 0 K. The first two multiply to the thermal pressure coefficient, by which the pressure rises at fixed volume: 1.53 MPa/K.", "The lowest third of the modes, at 397 cm⁻¹ on average and with 76% of their kinetic energy on B, have a Grüneisen parameter of 0.15, and add 0.3 × 10⁻⁶/K to the mean coefficient. For the middle third (635 cm⁻¹, 90% on B) those are 0.71 and 1.0, and for the highest (915 cm⁻¹, 75% on B) 1.31 and 1.1.", "If the cell were held, the thermal pressure would grow by 0.39 across c and 3.47 along c, in MPa/K. The compliances that turn that into strain, at the volume of 0 K, are S₁₁ + S₁₂ = 1.82, S₁₃ = −0.31 and S₃₃ = 2.39 per TPa.", "Zero-point motion changes the static crystal's volume by +1.16%, and warming to 300 K by a further +0.06%. That takes the bulk modulus from the static crystal's 209.9 GPa to 208.0. The heat capacity at 300 K is 12.5 J/(K·mol of atoms) at constant volume, and 12.6 at constant pressure."], "on_the_method": {"caveats": ["The phonons are on a dense mesh, with the crystal pulled and pushed a little. The axes are those of its cell in R-3m, with a = 5.62 and c = 12.10 Å. The values along them are very unsure: the length of our pulls alone can part two equivalent directions by 10 × 10⁻⁶/K, as it did when hcp Zr was treated as orthorhombic. It leaves out electrons, spins, defects, melting and other changes of phase, and any anharmonicity beyond the modes' shift with strain."]}}, "run_times": {"this_calculation": ["The learned potential PET-MAD, relaxation (15 atoms): 17 s on 4 vCPUs (AMD EPYC).", "The learned potential PET-MAD, relaxation, and quasi-harmonic phonons in supercells (15-atom unit cell): 3.8 min on 4 vCPUs (AMD EPYC).", "Together these used 16 vCPU-minutes."]}}